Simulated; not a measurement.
{"formula": "CuNiF4", "space_group": "P2_1/c", "property": "relaxed structure and formation energy", "method": {"name": "r²SCAN+U (U = 2.4 eV on Ni)", "program": "dft", "known_error": "On oxides and halides with a U in our tests, it missed measured formation enthalpies by 0.03 eV per atom and volumes by 1% on average. Its competing phases and elements may have used any of our builds. Put on one zero, their energies agreed within 0.13 meV per atom in nine of ten, but about one magnetic run in fifty ended in another state."}, "notes": ["A learned potential took the relaxation's first steps, and DFT finished it. No distortion of lower symmetry was looked for, except any that an order of spins or orbitals brings, so the crystal may be unstable against one.", "The hull is built from a list of measured and predicted phases of these elements, in the same method. Most of those were relaxed by a learned potential and then loosely by DFT, which in a few left the potential's cell as it was.", "The energies of the metals with a U, and of O₂, F₂ and Cl₂, each have a shift that is fitted to measured formation enthalpies.", "In our tests on fluorides of Cr and Co, the method favoured the metal's higher valence by about 0.2 eV per metal atom, which bears on the energy above the hull.", "A label such as F1 counts that element's sites, in the structure's order.", "The formation energy is relative to fcc Cu, Ni's fitted energy and F₂'s fitted energy.", "r²SCAN+U can choose the wrong magnetic order, or give one to a crystal that really has none."], "caution": "Some of these results are doubtful; see the notes after them.", "structure": {"cell": {"a": 5.467, "b": 4.605, "c": 5.699, "beta": 110.53}, "sites": [["Cu", "2a", 0, 0, 0], ["Ni", "2d", 0.5, 0, 0.5], ["F", "4e", 0.1611, 0.2068, 0.3795], ["F", "4e", 0.3448, 0.696, 0.6621]], "relaxed_in": "r²SCAN+U (U = 2.4 eV on Ni)", "before_relaxation": {"source": "a guess, made by putting other elements into another crystal's structure, and relaxing or resizing it with learned potentials", "space_group": "P2_1/c", "cell": {"a": 5.425, "b": 4.597, "c": 5.693, "beta": 110.57}, "sites": [["Cu", "2a", 0, 0, 0], ["Ni", "2d", 0.5, 0, 0.5], ["F", "4e", 0.1597, 0.2034, 0.3757], ["F", "4e", 0.3471, 0.6985, 0.6637]]}}, "values": {"formation_energy_eV_per_atom": -2.071, "energy_above_hull_meV_per_atom": 6, "band_gap_eV": 1.37, "gap_is_direct": false, "least_direct_gap_eV": 1.38, "density_g_per_cm3": 4.9, "volume_Å3_per_atom": 11.2, "magnetic_order": "antiferromagnetic", "kind_of_order_is_decided_in_this_method": true, "net_moment_μB_per_formula_unit": 0.0, "dimensions_of_bonding": 3, "is_polar": false, "nearest_neighbours_Å": {"Cu–F": 1.87, "Ni–F": 1.98}, "neighbours": {"Cu": "6 F (2 at 1.87, 2 at 2.00 and 2 at 2.24 Å) [CuF₆ octahedron, uneven bonds, angles 76 to 104°]", "Ni": "6 F (2 at 1.98 and 4 at 2.02 Å) [NiF₆ octahedron, angles 82 to 98°]", "F1": "2 Cu at 1.87 and 2.24 Å and 1 Ni at 1.98 Å", "F2": "1 Cu at 2.00 Å and 2 Ni at 2.02 Å"}, "shortest_distances_of_other_pairs_Å": {"Cu–Ni": 3.18, "Cu–Cu": 3.66, "Ni–Ni": 3.66}, "lowest_mixture_of_other_formulas": [{"formula": "CuF2", "space_group": "P2_1/c", "share_of_atoms": 0.5, "formation_energy_eV_per_atom": -1.847, "structure_is_from": "the Materials Project"}, {"formula": "NiF2", "space_group": "P4_2/mnm", "share_of_atoms": 0.5, "formation_energy_eV_per_atom": -2.309, "structure_is_from": "the Materials Project"}], "energy_above_that_mixture_meV_per_atom": 6}, "notes_on_the_results": {"notes": ["Through its 6 F, Cu shares edges with 2 Ni, and corners with 4 Cu (Cu–F–Cu 126°) and 4 Ni. Through its 6 F, Ni shares edges with 2 Cu, and corners with 4 Cu and 4 Ni (Ni–F–Ni 130°).", "Another structure of this formula, one from Alexandria in space group Pnc2, lies 38 meV per atom above the crystal.", "The relaxed crystal is itself among the listed phases, one built by analogy with a form of LiCoF₄.", "Occupations of the d shells' natural orbitals, out of 1 for each spin, with U = 2.4 eV on Ni: Ni, majority 1.00 × 4, 0.99 and minority 1.00 × 3, 0.10 × 2.", "The band gap is indirect, from Γ to the zone-boundary point k = (0.5, 0.5, −0.5). The least direct gap lies at the zone-boundary point k = (0.5, 0.5, −0.5). Here k is in the reciprocal axes of the conventional cell.", "The crystal has moments on Cu, which has no U, and in our tests on such compounds the gap in r²SCAN+U was typically a third of HSE06's."]}, "run_times": {"relaxation_and_ground_state": ["The learned potential PET-OMat, first guess at the structure, which DFT may not use (12 atoms): 9 s on 4 vCPUs (AMD EPYC).", "r²SCAN+U single point, 24 runs: from 7 s (12 atoms, 72 k-points, light settings) to 30 s (24 atoms, 40 k-points, spin-polarised, light settings) on 4 vCPUs (AMD EPYC), summing to 7.8 min.", "r²SCAN+U single point, 6 runs (spin-polarised): from 12 s (24 atoms, 45 k-points, light settings) to 26 s (12 atoms, 294 k-points) on 16 vCPUs (AMD EPYC), summing to 1.7 min.", "r²SCAN+U relaxation, 3 runs (12 atoms, spin-polarised, 6 steps): from 13 s (72 k-points) to 24 s (294 k-points) on 16 vCPUs (AMD EPYC), summing to 51 s.", "r²SCAN+U single point with band energies, 2 runs (12 atoms, 294 k-points, spin-polarised): 25 s (bands at 71 k-points) and 35 s (bands at 236 k-points) on 16 vCPUs (AMD EPYC).", "Together these used 88 vCPU-minutes."]}}